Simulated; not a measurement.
{"material": "YGa on GaN(0001)", "family": "contacts to nitride semiconductors", "design": {"semiconductor": "GaN", "face": "(0001)", "contact": "YGa"}, "name": "YGa on GaN(0001)", "semiconductor": "GaN", "semiconductor_face": "(0001)", "contact": "YGa", "contact_structure": "relaxed from COD 2310244", "contact_space_group": "Cmcm", "spin": "none, so any magnetic order is left out", "terminating_element": null, "segregated_element": null, "method": "Periodic cells of alternating semiconductor and contact, each with two interfaces and its own orientation of the contact, which takes the strain. The learned potential PET-MAD chose each cell's endings and arrangement. Our DFT code then relaxed all but the semiconductor's middle in r²SCAN (PAW, 480 eV). A barrier joins r²SCAN's Fermi level to the bulk's HSE06 band edges through the electrostatic potential in that middle, with spin–orbit coupling in the valence edge. It is the named face's, and the interface energy is the mean of that face's and the opposite one's. The interface energy is against the bulk semiconductor and the strained contact, whose strain energy is the learned potential's, at the chemical potentials given, which are in the middle of any range that is left free, and against the pure element for any added atoms. That with no reservoir has each cell at the potentials that favour it least, of those that the two crystals allow. A relaxation has settled once its forces are under 0.12 eV/Å and the next step promises under 0.03 eV, or once they are under 0.35 eV/Å and two steps have gained under 0.03 eV.", "check_against_measurements": {"summary": "This method failed its comparison with measurements on such contacts. Against published electron barriers of 13 contacts on GaN and AlN, it was 1.16 eV off (root mean square), though studies of n-type and p-type layers differ by more than that among themselves. Within one study, the difference between two contacts was 1.00 eV off, which is worse than the 0.42 eV of predicting none. AlGaN₂, BN, most compounds and interface energies are unchecked. That comparison came before the search was made to favour stoichiometric faces, and a rerun of most of its cases was still worse than predicting none. The calculated gaps of GaN and AlN are 3.15 and 5.61 eV, against a measured 3.43 (Liu et al., MRS Proceedings) and 6.02 (Physical Review B 82, 075208, 2010). So these values are this method's, and aren't known to be a real contact's.", "properties": {}}, "notes": ["on this polar face the barrier is rough, as the potential's slope in the semiconductor's middle is followed in a straight line to the face", "every interface is clean and at 0 K; the search lets the outer 3 to 4 Å of each crystal mix, which for a reactive metal can take up most or all of the contact, as that may be only 11 Å thick", "the search is short and can miss the lowest arrangement, and the barriers have no image lowering or band bending", "the k-mesh is shifted to leave out the zone's centre, so states at a band's very edge aren't sampled; a negative barrier means that the Fermi level lies in the band, and its size is rough", "VASP supplied the band edges' small steps from the k-mesh to the true extrema, and the spin–orbit shift", "in choosing the cells, any more or less N than a stoichiometric face has was priced at whichever end of the semiconductor's range of chemical potentials favours it least", "the search could add or remove outer atoms, so the element that meets the contact needn't be the one that usually ends this face"], "caution": "Some of these results are doubtful; see the notes after them.", "electron_barrier_eV": 1.0, "hole_barrier_eV": 2.15, "hse06_band_gap_eV": 3.15, "interface_energy_J_per_m2": 0.71, "interface_energy_with_no_reservoir_J_per_m2": 1.33, "values_are": "means over the cells", "cells_without_a_result": 0, "barrier_standard_error_eV": 0.31, "barrier_standard_error_is": "from these cells' scatter", "chemical_potentials_against_the_elements_eV": {"Ga": -0.65, "N": -0.65, "Y": -0.9}, "cells": [{"contact_face": "(001)", "contact_strains_percent": [-0.4, -6.0], "area_angstrom2": 44.0, "formula": "Ga52N42Y15", "electron_barrier_eV": 1.07, "hole_barrier_eV": 2.09, "interface_energy_J_per_m2": 0.75, "rough_electron_barrier_at_the_opposite_face_eV": 0.18, "k_mesh": [6, 4, 1], "largest_force_eV_per_angstrom": 0.097, "relaxation_settled": true, "thickest_mixed_layer_angstrom": 1.3, "contact_atoms": 27, "contact_atoms_over_3.6_angstrom_from_the_semiconductors": 15, "structure_from_the_learned_potential": {"lattice_angstrom": [[0.0, 5.523, 0.0], [-7.971, -2.761, 0.0], [-0.315, 0.313, 35.922]], "species": ["Y", "Y", "Ga", "Ga", "N", "Y", "Y", "Y", "N", "N", "N", "N", "N", "Ga", "Ga", "Ga", "Ga", "Ga", "N", "N", "N", "N", "N", "Ga", "Ga", "Ga", "Ga", "Ga", "N", "N", "N", "N", "N", "Ga", "Ga", "Ga", "Ga", "Ga", "N", "N", "N", "N", "N", "Ga", "Ga", "Ga", "Ga", "Ga", "N", "N", "N", "N", "N", "Ga", "Ga", "Ga", "Ga", "Ga", "N", "N", "N", "N", "N", "Ga", "Ga", "Ga", "Ga", "Ga", "N", "N", "N", "N", "N", "Ga", "Ga", "Ga", "Ga", "Ga", "Ga", "Ga", "N", "N", "N", "N", "Ga", "N", "Ga", "Ga", "N", "Y", "Y", "Ga", "Ga", "Y", "Ga", "Ga", "Y", "Ga", "Ga", "Y", "Y", "Ga", "Ga", "Y", "Y", "Ga", "Ga", "Y", "Y"], "cartesian_positions_angstrom": [[-5.006, 2.941, -15.206], [-0.697, 4.27, -15.052], [-6.126, 0.09, -15.069], [-2.223, 1.512, -14.456], [-6.621, 1.912, -13.853], [-7.47, -1.781, -12.807], [-5.034, 0.934, -12.492], [-2.907, 3.658, -12.268], [-4.712, 2.7, -10.883], [-3.231, -0.067, -10.814], [-6.375, -0.015, -10.83], [-7.955, -2.669, -10.723], [-1.612, 2.808, -10.697], [-6.417, 1.865, -10.064], [-4.831, -0.988, -10.043], [-3.149, 1.749, -10.017], [-0.016, 1.926, -10.007], [-1.524, 4.681, -10.007], [-6.37, 1.841, -8.141], [-4.788, -0.94, -8.129], [-3.186, 1.823, -8.109], [-1.586, 4.621, -8.095], [0.005, 1.863, -8.093], [-6.368, 0.006, -7.448], [-1.596, 2.771, -7.444], [-7.958, -2.745, -7.444], [-4.78, 2.749, -7.451], [-3.194, -0.013, -7.442], [-6.371, 0.004, -5.519], [-3.191, -0.003, -5.515], [-4.782, 2.759, -5.522], [0.006, 0.002, -5.516], [-1.596, 2.763, -5.515], [0.002, 1.845, -4.859], [-4.782, -0.923, -4.856], [-6.374, 1.842, -4.856], [-1.591, 4.604, -4.858], [-3.188, 1.84, -4.858], [0.0, 1.841, -2.917], [-4.783, -0.92, -2.917], [-6.377, 1.841, -2.917], [-1.594, 4.602, -2.917], [-3.188, 1.841, -2.917], [-6.377, 0.0, -2.277], [-3.188, 0.0, -2.277], [-4.783, 2.761, -2.277], [0.0, 0.0, -2.277], [-1.594, 2.761, -2.277], [-6.377, 0.0, -0.32], [-3.188, 0.0, -0.32], [-4.783, 2.761, -0.32], [0.0, 0.0, -0.32], [-1.594, 2.761, -0.32], [0.0, 1.841, 0.32], [-4.783, -0.92, 0.32], [-6.377, 1.841, 0.32], [-1.594, 4.602, 0.32], [-3.188, 1.841, 0.32], [0.0, 1.841, 2.277], [-4.783, -0.92, 2.277], [-6.377, 1.841, 2.277], [-1.594, 4.602, 2.277], [-3.188, 1.841, 2.277], [-6.377, 0.0, 2.917], [-3.188, 0.0, 2.917], [-4.783, 2.761, 2.917], [0.0, 0.0, 2.917], [-1.594, 2.761, 2.917], [-6.389, -0.008, 4.897], [-3.199, -0.008, 4.884], [-4.777, 2.776, 4.872], [0.005, 0.014, 4.878], [-1.593, 2.743, 4.886], [-0.006, 1.842, 5.546], [-4.796, -0.918, 5.529], [-6.363, 1.845, 5.468], [-1.585, 4.593, 5.451], [-3.203, 1.838, 5.498], [-3.102, -0.05, 8.046], [0.029, -0.074, 8.086], [-6.344, 1.863, 7.391], [-3.239, 1.818, 7.456], [-1.551, 4.574, 7.388], [-0.029, 1.836, 7.608], [-1.694, 2.779, 8.159], [-4.803, -0.905, 7.544], [-6.393, 0.089, 8.2], [-4.813, 2.772, 8.182], [-4.844, 2.668, 10.177], [-4.258, 0.513, 10.656], [-0.161, 1.75, 10.558], [-7.036, 1.734, 10.392], [-2.705, 3.4, 10.461], [-5.151, 3.154, 12.44], [-2.356, 1.779, 12.611], [-6.43, 0.37, 12.633], [-1.203, 4.58, 12.708], [-6.905, 1.87, 14.687], [-2.939, 3.244, 14.681], [-8.116, -0.943, 14.695], [-4.155, 0.467, 14.63], [-6.35, 0.355, 16.742], [-2.409, 1.745, 16.741], [-5.141, 3.178, 16.785], [-1.201, 4.543, 16.751], [-6.916, 1.826, 18.721], [-2.906, 3.24, 18.898], [-8.196, -0.916, 18.789], [-4.054, 0.5, 18.91]]}, "structure_relaxed_in_r2scan": {"lattice_angstrom": [[0.0, 5.523, 0.0], [-7.971, -2.761, 0.0], [-0.713, 0.657, 35.891]], "species": ["Y", "Y", "Ga", "Ga", "N", "Y", "Y", "Y", "N", "N", "N", "N", "N", "Ga", "Ga", "Ga", "Ga", "Ga", "N", "N", "N", "N", "N", "Ga", "Ga", "Ga", "Ga", "Ga", "N", "N", "N", "N", "N", "Ga", "Ga", "Ga", "Ga", "Ga", "N", "N", "N", "N", "N", "Ga", "Ga", "Ga", "Ga", "Ga", "N", "N", "N", "N", "N", "Ga", "Ga", "Ga", "Ga", "Ga", "N", "N", "N", "N", "N", "Ga", "Ga", "Ga", "Ga", "Ga", "N", "N", "N", "N", "N", "Ga", "Ga", "Ga", "Ga", "Ga", "Ga", "Ga", "N", "N", "N", "N", "Ga", "N", "Ga", "Ga", "N", "Y", "Y", "Ga", "Ga", "Y", "Ga", "Ga", "Y", "Ga", "Ga", "Y", "Y", "Ga", "Ga", "Y", "Y", "Ga", "Ga", "Y", "Y"], "cartesian_positions_angstrom": [[-4.716, 2.565, -15.214], [-0.174, 3.968, -15.014], [-5.621, -0.385, -15.206], [-1.924, 1.393, -14.412], [-6.468, 2.011, -13.748], [-7.3, -1.767, -12.783], [-5.015, 0.963, -12.471], [-2.667, 3.759, -12.481], [-4.75, 2.692, -10.798], [-3.222, -0.064, -10.807], [-6.365, -0.022, -10.796], [-7.966, -2.681, -10.686], [-1.612, 2.827, -10.697], [-6.424, 1.854, -10.054], [-4.799, -1.0, -10.068], [-3.154, 1.784, -10.066], [-0.025, 1.918, -10.029], [-1.551, 4.68, -10.006], [-6.377, 1.835, -8.106], [-4.784, -0.938, -8.114], [-3.184, 1.825, -8.11], [-1.593, 4.618, -8.073], [0.003, 1.863, -8.084], [-6.368, -0.002, -7.456], [-1.6, 2.766, -7.458], [-7.963, -2.746, -7.454], [-4.778, 2.748, -7.468], [-3.198, -0.006, -7.454], [-6.373, -0.0, -5.507], [-3.19, -0.003, -5.506], [-4.78, 2.759, -5.516], [0.006, 0.002, -5.507], [-1.596, 2.762, -5.509], [0.001, 1.843, -4.866], [-4.782, -0.924, -4.865], [-6.373, 1.84, -4.866], [-1.592, 4.603, -4.867], [-3.188, 1.839, -4.866], [0.0, 1.841, -2.917], [-4.783, -0.92, -2.917], [-6.377, 1.841, -2.917], [-1.594, 4.602, -2.917], [-3.188, 1.841, -2.917], [-6.377, 0.0, -2.277], [-3.188, 0.0, -2.277], [-4.783, 2.761, -2.277], [0.0, 0.0, -2.277], [-1.594, 2.761, -2.277], [-6.377, 0.0, -0.32], [-3.188, 0.0, -0.32], [-4.783, 2.761, -0.32], [0.0, 0.0, -0.32], [-1.594, 2.761, -0.32], [0.0, 1.841, 0.32], [-4.783, -0.92, 0.32], [-6.377, 1.841, 0.32], [-1.594, 4.602, 0.32], [-3.188, 1.841, 0.32], [0.0, 1.841, 2.277], [-4.783, -0.92, 2.277], [-6.377, 1.841, 2.277], [-1.594, 4.602, 2.277], [-3.188, 1.841, 2.277], [-6.377, 0.0, 2.917], [-3.188, 0.0, 2.917], [-4.783, 2.761, 2.917], [0.0, 0.0, 2.917], [-1.594, 2.761, 2.917], [-6.388, -0.005, 4.88], [-3.194, -0.006, 4.863], [-4.775, 2.774, 4.853], [0.005, 0.016, 4.863], [-1.587, 2.742, 4.872], [-0.002, 1.841, 5.564], [-4.788, -0.915, 5.532], [-6.365, 1.85, 5.479], [-1.585, 4.593, 5.469], [-3.2, 1.835, 5.51], [-3.083, -0.058, 8.12], [0.023, -0.082, 8.115], [-6.346, 1.864, 7.392], [-3.231, 1.821, 7.448], [-1.544, 4.567, 7.386], [-0.016, 1.835, 7.6], [-1.693, 2.776, 8.165], [-4.786, -0.907, 7.5], [-6.361, 0.083, 8.197], [-4.807, 2.781, 8.152], [-4.862, 2.739, 10.147], [-4.28, 0.564, 10.643], [-0.114, 1.846, 10.54], [-6.994, 1.875, 10.444], [-2.747, 3.419, 10.451], [-5.14, 3.188, 12.422], [-2.346, 1.813, 12.584], [-6.427, 0.415, 12.627], [-1.177, 4.655, 12.689], [-6.859, 1.912, 14.665], [-2.929, 3.272, 14.655], [-8.111, -0.92, 14.636], [-4.121, 0.496, 14.593], [-6.352, 0.407, 16.677], [-2.383, 1.784, 16.717], [-5.116, 3.242, 16.769], [-1.192, 4.585, 16.712], [-6.91, 1.872, 18.651], [-2.888, 3.266, 18.909], [-8.136, -0.874, 18.71], [-4.077, 0.502, 18.864]]}}, {"contact_face": "(001)", "contact_strains_percent": [1.9, -2.1], "area_angstrom2": 70.4, "formula": "Ga84N70Y24", "electron_barrier_eV": 0.43, "hole_barrier_eV": 2.72, "interface_energy_J_per_m2": 0.79, "rough_electron_barrier_at_the_opposite_face_eV": 1.1, "depth_of_the_deepest_atom_whose_bonding_differs_from_the_bulks_angstrom": 5.2, "k_mesh": [4, 4, 1], "largest_force_eV_per_angstrom": 0.07, "relaxation_settled": true, "thickest_mixed_layer_angstrom": 2.2, "contact_atoms": 44, "contact_atoms_over_3.6_angstrom_from_the_semiconductors": 24, "structure_from_the_learned_potential": {"lattice_angstrom": [[-1.594, 8.284, 0.0], [-7.971, -2.761, 0.0], [-0.142, 2.216, 37.38]], "species": ["Ga", "Y", "Ga", "Y", "Ga", "Y", "N", "Ga", "Y", "Y", "Y", "N", "N", "N", "N", "N", "N", "N", "N", "Ga", "Ga", "Ga", "Ga", "Ga", "Ga", "Ga", "Ga", "N", "N", "N", "N", "N", "N", "N", "N", "Ga", "Ga", "Ga", "Ga", "Ga", "Ga", "Ga", "Ga", "N", "N", "N", "N", "N", "N", "N", "N", "Ga", "Ga", "Ga", "Ga", "Ga", "Ga", "Ga", "Ga", "N", "N", "N", "N", "N", "N", "N", "N", "Ga", "Ga", "Ga", "Ga", "Ga", "Ga", "Ga", "Ga", "N", "N", "N", "N", "N", "N", "N", "N", "Ga", "Ga", "Ga", "Ga", "Ga", "Ga", "Ga", "Ga", "N", "N", "N", "N", "N", "N", "N", "N", "Ga", "Ga", "Ga", "Ga", "Ga", "Ga", "Ga", "Ga", "N", "N", "N", "N", "N", "N", "N", "N", "Ga", "Ga", "Ga", "Ga", "Ga", "Ga", "Ga", "Ga", "Ga", "Ga", "Ga", "Ga", "N", "N", "N", "N", "N", "N", "Ga", "N", "N", "Ga", "Ga", "Ga", "Y", "Y", "N", "N", "N", "Y", "N", "Ga", "Y", "Y", "Y", "N", "Ga", "Ga", "Ga", "Ga", "Ga", "Ga", "Y", "Y", "Y", "Ga", "Ga", "Ga", "Y", "Y", "Y", "Ga", "Ga", "Ga", "Y", "Y", "Y", "Ga", "Ga", "Ga", "Y", "Y", "Y"], "cartesian_positions_angstrom": [[-8.737, 4.483, -14.918], [-1.797, 0.431, -14.754], [-4.952, -0.372, -14.695], [-7.596, 1.602, -14.634], [-2.906, 3.532, -14.498], [-5.773, 4.809, -14.465], [-7.479, 3.673, -13.594], [-1.344, 2.618, -12.698], [-4.441, 1.187, -12.281], [-6.437, -1.852, -12.369], [-1.514, 5.996, -12.324], [-9.496, 5.468, -10.848], [-6.304, -0.034, -10.863], [-6.427, 5.561, -10.802], [-3.145, 5.544, -10.739], [-4.786, 2.725, -10.713], [-3.213, 0.09, -10.72], [-1.588, 2.765, -10.675], [-8.065, 2.728, -10.626], [-4.787, 4.623, -10.237], [-3.215, 7.406, -10.124], [-6.444, 1.84, -10.093], [-7.965, -0.916, -10.064], [-4.719, -0.942, -10.016], [-7.908, 4.556, -9.995], [-1.642, 4.561, -9.906], [-3.153, 1.894, -9.919], [-4.791, 4.61, -8.187], [-3.184, 7.383, -8.148], [-6.384, 1.827, -8.129], [-7.956, -0.925, -8.127], [-4.77, -0.918, -8.095], [-7.962, 4.6, -8.078], [-3.177, 1.856, -8.026], [-1.609, 4.585, -8.01], [-4.804, 2.791, -7.483], [-3.226, 5.534, -7.48], [-6.354, 5.516, -7.466], [-6.363, 0.003, -7.461], [-1.594, 8.276, -7.466], [-7.963, 2.753, -7.444], [-3.174, -0.003, -7.446], [-1.572, 2.75, -7.402], [-6.376, -0.001, -5.516], [-7.967, 2.76, -5.503], [-3.185, -0.002, -5.506], [-4.787, 2.768, -5.524], [-6.373, 5.523, -5.518], [0.001, -0.001, -5.519], [-1.585, 2.756, -5.478], [-3.198, 5.528, -5.522], [-7.962, -0.926, -4.858], [-1.599, 4.61, -4.868], [-4.78, -0.922, -4.868], [-6.372, 1.842, -4.866], [-7.966, 4.604, -4.87], [-3.186, 7.363, -4.865], [-3.195, 1.842, -4.868], [-4.782, 4.604, -4.866], [-7.971, -0.92, -2.917], [-1.594, 4.602, -2.917], [-4.783, -0.92, -2.917], [-6.377, 1.841, -2.917], [-7.971, 4.602, -2.917], [-3.188, 7.363, -2.917], [-3.188, 1.841, -2.917], [-4.783, 4.602, -2.917], [-6.377, 0.0, -2.277], [-7.971, 2.761, -2.277], [-3.188, 0.0, -2.277], [-4.783, 2.761, -2.277], [-6.377, 5.522, -2.277], [0.0, 0.0, -2.277], [-1.594, 2.761, -2.277], [-3.188, 5.522, -2.277], [-6.377, 0.0, -0.32], [-7.971, 2.761, -0.32], [-3.188, 0.0, -0.32], [-4.783, 2.761, -0.32], [-6.377, 5.522, -0.32], [0.0, 0.0, -0.32], [-1.594, 2.761, -0.32], [-3.188, 5.522, -0.32], [-7.971, -0.92, 0.32], [-1.594, 4.602, 0.32], [-4.783, -0.92, 0.32], [-6.377, 1.841, 0.32], [-7.971, 4.602, 0.32], [-3.188, 7.363, 0.32], [-3.188, 1.841, 0.32], [-4.783, 4.602, 0.32], [-7.971, -0.92, 2.277], [-1.594, 4.602, 2.277], [-4.783, -0.92, 2.277], [-6.377, 1.841, 2.277], [-7.971, 4.602, 2.277], [-3.188, 7.363, 2.277], [-3.188, 1.841, 2.277], [-4.783, 4.602, 2.277], [-6.377, 0.0, 2.917], [-7.971, 2.761, 2.917], [-3.188, 0.0, 2.917], [-4.783, 2.761, 2.917], [-6.377, 5.522, 2.917], [0.0, 0.0, 2.917], [-1.594, 2.761, 2.917], [-3.188, 5.522, 2.917], [-6.392, 0.012, 4.911], [-7.934, 2.794, 4.855], [-3.202, -0.028, 4.864], [-4.771, 2.791, 4.908], [-6.364, 5.517, 4.964], [-0.033, -0.007, 4.908], [-1.578, 2.744, 4.788], [-3.22, 5.5, 4.905], [-7.999, -0.917, 5.499], [-1.594, 4.595, 5.409], [-4.805, -0.914, 5.541], [-6.337, 1.866, 5.54], [-7.992, 4.632, 5.517], [-3.219, 7.318, 5.555], [-3.179, 1.866, 5.497], [-4.772, 4.585, 5.707], [-1.928, 3.175, 7.458], [-8.403, 2.538, 7.51], [-6.551, 5.593, 8.239], [-3.222, 0.544, 7.592], [-3.378, 7.404, 7.551], [-6.517, 1.933, 7.528], [-4.848, 4.586, 7.775], [-8.212, -0.81, 7.502], [-8.184, 4.552, 7.542], [-4.86, -0.763, 7.56], [-0.225, 0.074, 8.129], [-1.661, 4.642, 8.996], [-3.459, 1.646, 9.198], [-6.579, 0.102, 8.115], [-5.123, 2.799, 8.748], [-3.459, 5.702, 8.719], [-1.442, 2.373, 10.16], [-8.126, 3.654, 10.106], [-8.231, -2.622, 10.11], [-6.719, 0.068, 10.042], [-5.985, 3.1, 10.484], [-4.072, -0.462, 10.137], [-4.055, 6.237, 10.52], [-6.539, -1.786, 10.54], [-4.777, 4.507, 11.75], [-6.539, 1.313, 11.852], [-2.657, 7.394, 12.001], [-8.637, 3.346, 12.225], [-3.656, 0.857, 12.726], [-1.589, 4.426, 12.558], [-7.021, 6.424, 12.681], [-7.181, -1.657, 14.497], [-4.991, 2.266, 14.43], [-3.114, 5.343, 14.496], [-1.908, 2.456, 14.508], [-7.877, 3.702, 14.286], [-3.943, -1.134, 14.858], [-7.44, 5.773, 16.601], [-3.702, 1.26, 16.579], [-1.542, 4.803, 16.496], [-4.704, 4.17, 16.724], [-2.482, 7.836, 16.518], [-6.779, 0.587, 16.491], [-7.268, -1.662, 18.568], [-5.104, 1.989, 18.651], [-2.973, 5.673, 18.612], [-1.976, 2.672, 18.667], [-7.896, 3.566, 18.624], [-4.116, -0.998, 18.563], [-7.394, 5.816, 20.525], [-3.692, 1.135, 20.686], [-1.579, 4.908, 20.756], [-4.654, 4.202, 20.715], [-2.595, 7.832, 20.649], [-6.799, 0.567, 20.59]]}, "structure_relaxed_in_r2scan": {"lattice_angstrom": [[-1.594, 8.284, 0.0], [-7.971, -2.761, 0.0], [-0.01, 2.261, 37.255]], "species": ["Ga", "Y", "Ga", "Y", "Ga", "Y", "N", "Ga", "Y", "Y", "Y", "N", "N", "N", "N", "N", "N", "N", "N", "Ga", "Ga", "Ga", "Ga", "Ga", "Ga", "Ga", "Ga", "N", "N", "N", "N", "N", "N", "N", "N", "Ga", "Ga", "Ga", "Ga", "Ga", "Ga", "Ga", "Ga", "N", "N", "N", "N", "N", "N", "N", "N", "Ga", "Ga", "Ga", "Ga", "Ga", "Ga", "Ga", "Ga", "N", "N", "N", "N", "N", "N", "N", "N", "Ga", "Ga", "Ga", "Ga", "Ga", "Ga", "Ga", "Ga", "N", "N", "N", "N", "N", "N", "N", "N", "Ga", "Ga", "Ga", "Ga", "Ga", "Ga", "Ga", "Ga", "N", "N", "N", "N", "N", "N", "N", "N", "Ga", "Ga", "Ga", "Ga", "Ga", "Ga", "Ga", "Ga", "N", "N", "N", "N", "N", "N", "N", "N", "Ga", "Ga", "Ga", "Ga", "Ga", "Ga", "Ga", "Ga", "Ga", "Ga", "Ga", "Ga", "N", "N", "N", "N", "N", "N", "Ga", "N", "N", "Ga", "Ga", "Ga", "Y", "Y", "N", "N", "N", "Y", "N", "Ga", "Y", "Y", "Y", "N", "Ga", "Ga", "Ga", "Ga", "Ga", "Ga", "Y", "Y", "Y", "Ga", "Ga", "Ga", "Y", "Y", "Y", "Ga", "Ga", "Ga", "Y", "Y", "Y", "Ga", "Ga", "Ga", "Y", "Y", "Y"], "cartesian_positions_angstrom": [[-8.823, 4.47, -14.908], [-1.847, 0.442, -14.76], [-4.938, -0.424, -14.673], [-7.66, 1.613, -14.639], [-2.971, 3.518, -14.479], [-5.858, 4.82, -14.515], [-7.522, 3.646, -13.589], [-1.368, 2.665, -12.701], [-4.429, 1.204, -12.321], [-6.442, -1.831, -12.406], [-1.512, 6.05, -12.318], [-9.5, 5.466, -10.84], [-6.308, -0.033, -10.849], [-6.431, 5.562, -10.791], [-3.146, 5.537, -10.726], [-4.783, 2.726, -10.707], [-3.208, 0.092, -10.719], [-1.588, 2.756, -10.67], [-8.059, 2.73, -10.608], [-4.796, 4.623, -10.255], [-3.223, 7.403, -10.134], [-6.44, 1.84, -10.106], [-7.967, -0.923, -10.076], [-4.72, -0.938, -10.032], [-7.907, 4.562, -10.002], [-1.637, 4.553, -9.919], [-3.155, 1.888, -9.928], [-4.796, 4.61, -8.178], [-3.188, 7.381, -8.14], [-6.386, 1.826, -8.122], [-7.959, -0.928, -8.124], [-4.773, -0.917, -8.087], [-7.967, 4.601, -8.066], [-3.182, 1.854, -8.023], [-1.612, 4.585, -8.007], [-4.806, 2.79, -7.49], [-3.228, 5.531, -7.49], [-6.357, 5.517, -7.473], [-6.367, 0.002, -7.468], [-1.598, 8.275, -7.47], [-7.967, 2.752, -7.454], [-3.179, -0.004, -7.452], [-1.576, 2.749, -7.412], [-6.377, -0.001, -5.511], [-7.969, 2.76, -5.499], [-3.188, -0.001, -5.5], [-4.79, 2.768, -5.518], [-6.375, 5.523, -5.51], [-0.002, -0.0, -5.512], [-1.586, 2.755, -5.477], [-3.199, 5.528, -5.517], [-7.963, -0.926, -4.864], [-1.6, 4.609, -4.877], [-4.782, -0.923, -4.874], [-6.376, 1.842, -4.873], [-7.969, 4.603, -4.877], [-3.189, 7.362, -4.871], [-3.197, 1.842, -4.875], [-4.785, 4.604, -4.874], [-7.971, -0.92, -2.917], [-1.594, 4.602, -2.917], [-4.783, -0.92, -2.917], [-6.377, 1.841, -2.917], [-7.971, 4.602, -2.917], [-3.188, 7.363, -2.917], [-3.188, 1.841, -2.917], [-4.783, 4.602, -2.917], [-6.377, 0.0, -2.277], [-7.971, 2.761, -2.277], [-3.188, 0.0, -2.277], [-4.783, 2.761, -2.277], [-6.377, 5.522, -2.277], [0.0, 0.0, -2.277], [-1.594, 2.761, -2.277], [-3.188, 5.522, -2.277], [-6.377, 0.0, -0.32], [-7.971, 2.761, -0.32], [-3.188, 0.0, -0.32], [-4.783, 2.761, -0.32], [-6.377, 5.522, -0.32], [0.0, 0.0, -0.32], [-1.594, 2.761, -0.32], [-3.188, 5.522, -0.32], [-7.971, -0.92, 0.32], [-1.594, 4.602, 0.32], [-4.783, -0.92, 0.32], [-6.377, 1.841, 0.32], [-7.971, 4.602, 0.32], [-3.188, 7.363, 0.32], [-3.188, 1.841, 0.32], [-4.783, 4.602, 0.32], [-7.971, -0.92, 2.277], [-1.594, 4.602, 2.277], [-4.783, -0.92, 2.277], [-6.377, 1.841, 2.277], [-7.971, 4.602, 2.277], [-3.188, 7.363, 2.277], [-3.188, 1.841, 2.277], [-4.783, 4.602, 2.277], [-6.377, 0.0, 2.917], [-7.971, 2.761, 2.917], [-3.188, 0.0, 2.917], [-4.783, 2.761, 2.917], [-6.377, 5.522, 2.917], [0.0, 0.0, 2.917], [-1.594, 2.761, 2.917], [-3.188, 5.522, 2.917], [-6.383, 0.021, 4.897], [-7.954, 2.78, 4.882], [-3.19, -0.06, 4.825], [-4.762, 2.799, 4.892], [-6.364, 5.521, 4.948], [-0.023, 0.013, 4.901], [-1.576, 2.734, 4.785], [-3.203, 5.508, 4.904], [-7.99, -0.895, 5.524], [-1.624, 4.548, 5.468], [-4.795, -0.904, 5.534], [-6.322, 1.873, 5.536], [-7.991, 4.645, 5.525], [-3.199, 7.331, 5.555], [-3.166, 1.834, 5.465], [-4.763, 4.603, 5.692], [-1.96, 3.143, 7.66], [-8.33, 2.61, 7.537], [-6.494, 5.642, 8.24], [-3.193, 0.574, 7.528], [-3.338, 7.463, 7.546], [-6.471, 1.979, 7.512], [-4.791, 4.669, 7.726], [-8.152, -0.751, 7.501], [-8.141, 4.606, 7.53], [-4.802, -0.693, 7.529], [-0.188, 0.14, 8.149], [-1.552, 4.794, 8.988], [-3.192, 1.996, 8.958], [-6.506, 0.15, 8.136], [-5.046, 2.92, 8.697], [-3.372, 5.766, 8.725], [-1.335, 2.436, 10.338], [-8.008, 3.682, 10.135], [-8.221, -2.502, 10.093], [-6.489, 0.085, 10.062], [-5.852, 3.128, 10.448], [-3.919, -0.523, 10.134], [-3.957, 6.236, 10.542], [-6.489, -1.756, 10.501], [-4.535, 4.435, 11.769], [-6.299, 1.333, 11.865], [-2.534, 7.529, 12.064], [-8.4, 3.744, 12.302], [-3.357, 1.142, 12.47], [-1.277, 4.669, 12.52], [-7.245, 5.667, 12.583], [-7.18, -1.628, 14.387], [-4.862, 2.168, 14.386], [-2.997, 5.534, 14.436], [-1.839, 2.659, 14.421], [-7.776, 3.623, 14.482], [-4.055, -1.01, 14.433], [-7.375, 5.862, 16.468], [-3.617, 1.243, 16.435], [-1.541, 4.891, 16.464], [-4.626, 4.219, 16.573], [-2.505, 7.91, 16.377], [-6.708, 0.597, 16.391], [-7.222, -1.611, 18.451], [-5.011, 2.026, 18.502], [-2.921, 5.704, 18.517], [-1.911, 2.695, 18.548], [-7.817, 3.628, 18.452], [-4.063, -0.979, 18.429], [-7.39, 5.872, 20.398], [-3.642, 1.164, 20.529], [-1.504, 4.972, 20.604], [-4.564, 4.222, 20.616], [-2.554, 7.882, 20.518], [-6.743, 0.632, 20.457]]}}, {"contact_face": "(111)", "contact_strains_percent": [-2.0, -5.9], "area_angstrom2": 61.6, "formula": "Ga76N61Y21", "electron_barrier_eV": 1.5, "hole_barrier_eV": 1.65, "interface_energy_J_per_m2": 0.61, "rough_electron_barrier_at_the_opposite_face_eV": -0.04, "depth_of_the_deepest_atom_whose_bonding_differs_from_the_bulks_angstrom": 5.2, "k_mesh": [6, 2, 1], "largest_force_eV_per_angstrom": 0.118, "relaxation_settled": true, "thickest_mixed_layer_angstrom": 1.4, "contact_atoms": 40, "contact_atoms_over_3.6_angstrom_from_the_semiconductors": 22, "structure_from_the_learned_potential": {"lattice_angstrom": [[0.0, 5.523, 0.0], [-11.159, -2.761, 0.0], [-1.188, 0.586, 36.966]], "species": ["Ga", "Ga", "Y", "Y", "Ga", "Ga", "Ga", "Ga", "Y", "N", "Y", "Y", "Y", "Y", "N", "N", "N", "N", "N", "N", "N", "Ga", "Ga", "Ga", "Ga", "Ga", "Ga", "Ga", "N", "N", "N", "N", "N", "N", "N", "Ga", "Ga", "Ga", "Ga", "Ga", "Ga", "Ga", "N", "N", "N", "N", "N", "N", "N", "Ga", "Ga", "Ga", "Ga", "Ga", "Ga", "Ga", "N", "N", "N", "N", "N", "N", "N", "Ga", "Ga", "Ga", "Ga", "Ga", "Ga", "Ga", "N", "N", "N", "N", "N", "N", "N", "Ga", "Ga", "Ga", "Ga", "Ga", "Ga", "Ga", "N", "N", "N", "N", "N", "N", "N", "Ga", "Ga", "Ga", "Ga", "Ga", "Ga", "Ga", "N", "N", "N", "N", "N", "N", "N", "Ga", "Ga", "Ga", "Ga", "Ga", "Ga", "Ga", "Ga", "N", "N", "N", "Ga", "N", "N", "Ga", "Ga", "Ga", "N", "Ga", "Ga", "N", "N", "N", "N", "Y", "Y", "Ga", "Ga", "Y", "N", "Y", "Ga", "Ga", "Y", "Y", "Ga", "Y", "Y", "Ga", "Ga", "Ga", "Ga", "Ga", "Y", "Y", "Y", "Y", "Ga", "Ga", "Ga", "Ga", "Y", "Y"], "cartesian_positions_angstrom": [[-2.907, 0.556, -16.368], [-8.538, 2.352, -16.865], [-5.559, 2.305, -16.39], [-11.103, -2.086, -15.501], [-3.777, -1.388, -14.403], [-5.982, -0.217, -15.038], [-8.026, -1.772, -14.775], [-2.345, 2.115, -14.565], [-8.862, 1.021, -14.267], [-10.66, 2.166, -13.72], [-1.273, 4.156, -12.673], [-4.196, 0.984, -12.576], [-9.784, -1.888, -12.273], [-6.312, 3.74, -12.432], [-4.812, 2.694, -10.893], [-7.99, 2.775, -10.882], [-9.587, -0.05, -10.777], [-11.192, -2.752, -10.7], [-1.592, 2.885, -10.678], [-3.139, 0.049, -10.774], [-6.301, -0.081, -10.86], [-9.581, 1.751, -10.063], [-6.411, 1.752, -10.122], [-3.125, 1.919, -10.031], [-0.076, 1.901, -9.99], [-4.692, -0.954, -10.062], [-1.603, 4.684, -9.898], [-7.971, -0.898, -10.042], [-6.382, 1.823, -8.185], [-9.558, 1.835, -8.131], [-3.193, 1.855, -8.11], [-4.764, -0.932, -8.143], [-7.961, -0.924, -8.13], [-0.006, 1.854, -8.073], [-1.598, 4.626, -8.012], [-7.963, 2.75, -7.479], [-6.366, -0.006, -7.475], [-11.135, 2.773, -7.429], [-9.558, 0.002, -7.446], [-4.799, 2.754, -7.47], [-1.6, 2.768, -7.411], [-3.203, 0.02, -7.424], [-9.557, -0.003, -5.516], [-6.372, 0.003, -5.54], [-7.966, 2.759, -5.538], [-3.201, 0.003, -5.5], [-4.79, 2.76, -5.534], [0.015, 0.003, -5.5], [-1.601, 2.765, -5.488], [0.003, 1.845, -4.854], [-7.963, -0.923, -4.867], [-9.555, 1.839, -4.859], [-4.789, -0.924, -4.861], [-6.378, 1.84, -4.865], [-1.591, 4.612, -4.857], [-3.197, 1.844, -4.854], [0.0, 1.841, -2.917], [-7.971, -0.92, -2.917], [-9.565, 1.841, -2.917], [-4.783, -0.92, -2.917], [-6.377, 1.841, -2.917], [-1.594, 4.602, -2.917], [-3.188, 1.841, -2.917], [-9.565, 0.0, -2.277], [-6.377, 0.0, -2.277], [-7.971, 2.761, -2.277], [-3.188, 0.0, -2.277], [-4.783, 2.761, -2.277], [0.0, 0.0, -2.277], [-1.594, 2.761, -2.277], [-9.565, 0.0, -0.32], [-6.377, 0.0, -0.32], [-7.971, 2.761, -0.32], [-3.188, 0.0, -0.32], [-4.783, 2.761, -0.32], [0.0, 0.0, -0.32], [-1.594, 2.761, -0.32], [0.0, 1.841, 0.32], [-7.971, -0.92, 0.32], [-9.565, 1.841, 0.32], [-4.783, -0.92, 0.32], [-6.377, 1.841, 0.32], [-1.594, 4.602, 0.32], [-3.188, 1.841, 0.32], [0.0, 1.841, 2.277], [-7.971, -0.92, 2.277], [-9.565, 1.841, 2.277], [-4.783, -0.92, 2.277], [-6.377, 1.841, 2.277], [-1.594, 4.602, 2.277], [-3.188, 1.841, 2.277], [-9.565, 0.0, 2.917], [-6.377, 0.0, 2.917], [-7.971, 2.761, 2.917], [-3.188, 0.0, 2.917], [-4.783, 2.761, 2.917], [0.0, 0.0, 2.917], [-1.594, 2.761, 2.917], [-9.584, -0.025, 4.865], [-6.376, 0.013, 4.916], [-7.967, 2.769, 4.955], [-3.194, 0.023, 4.889], [-4.776, 2.786, 4.912], [-0.015, -0.058, 4.804], [-1.573, 2.76, 4.864], [-0.01, 1.78, 5.54], [-7.995, -0.866, 5.527], [-9.612, 1.799, 5.452], [-4.767, -0.891, 5.567], [-6.337, 1.844, 5.54], [-1.609, 4.594, 5.487], [-3.154, 1.874, 5.514], [-8.045, 2.788, 7.724], [-3.075, 1.988, 7.455], [-9.68, 1.912, 7.437], [-8.054, -0.843, 7.539], [-11.153, -2.278, 7.631], [-4.741, -0.82, 7.54], [-1.539, 4.761, 7.47], [-1.598, 3.026, 8.294], [-3.127, 0.171, 8.151], [-4.688, 2.857, 8.215], [-6.369, 1.868, 7.66], [-6.392, -0.066, 8.294], [-9.48, 0.234, 8.474], [0.02, 2.024, 8.908], [-2.883, 0.471, 10.089], [-8.596, 1.05, 10.004], [-6.339, -0.757, 10.119], [-6.946, 2.605, 10.688], [-0.98, 1.527, 10.858], [-3.828, 2.396, 10.556], [-7.807, -0.242, 11.307], [-4.634, -0.261, 11.42], [-8.918, 3.618, 11.528], [-10.011, 1.702, 11.494], [-1.926, 4.227, 10.82], [-0.722, 2.259, 13.959], [-9.134, -1.452, 13.698], [-3.669, 2.549, 13.682], [-6.244, 3.926, 13.684], [-1.543, 5.029, 13.73], [-6.983, 1.226, 14.416], [-10.056, 1.299, 14.622], [-4.373, -0.138, 14.511], [-1.08, 0.244, 16.271], [-8.82, 0.035, 16.492], [-3.187, 4.059, 16.345], [-6.149, 4.157, 16.711], [-0.614, 2.993, 17.068], [-9.439, 2.818, 17.229], [-3.884, 1.269, 17.329], [-6.853, 1.477, 17.543], [-1.031, 6.009, 18.681], [-5.964, -0.036, 19.42], [-0.399, 3.969, 20.013], [-3.303, 3.997, 19.658], [-8.918, 0.109, 19.443]]}, "structure_relaxed_in_r2scan": {"lattice_angstrom": [[0.0, 5.523, 0.0], [-11.159, -2.761, 0.0], [-0.915, 0.235, 37.213]], "species": ["Ga", "Ga", "Y", "Y", "Ga", "Ga", "Ga", "Ga", "Y", "N", "Y", "Y", "Y", "Y", "N", "N", "N", "N", "N", "N", "N", "Ga", "Ga", "Ga", "Ga", "Ga", "Ga", "Ga", "N", "N", "N", "N", "N", "N", "N", "Ga", "Ga", "Ga", "Ga", "Ga", "Ga", "Ga", "N", "N", "N", "N", "N", "N", "N", "Ga", "Ga", "Ga", "Ga", "Ga", "Ga", "Ga", "N", "N", "N", "N", "N", "N", "N", "Ga", "Ga", "Ga", "Ga", "Ga", "Ga", "Ga", "N", "N", "N", "N", "N", "N", "N", "Ga", "Ga", "Ga", "Ga", "Ga", "Ga", "Ga", "N", "N", "N", "N", "N", "N", "N", "Ga", "Ga", "Ga", "Ga", "Ga", "Ga", "Ga", "N", "N", "N", "N", "N", "N", "N", "Ga", "Ga", "Ga", "Ga", "Ga", "Ga", "Ga", "Ga", "N", "N", "N", "Ga", "N", "N", "Ga", "Ga", "Ga", "N", "Ga", "Ga", "N", "N", "N", "N", "Y", "Y", "Ga", "Ga", "Y", "N", "Y", "Ga", "Ga", "Y", "Y", "Ga", "Y", "Y", "Ga", "Ga", "Ga", "Ga", "Ga", "Y", "Y", "Y", "Y", "Ga", "Ga", "Ga", "Ga", "Y", "Y"], "cartesian_positions_angstrom": [[-3.109, 0.926, -16.818], [-8.595, 2.44, -16.858], [-5.729, 2.46, -16.41], [-11.364, -1.993, -15.306], [-3.679, -0.846, -14.761], [-6.211, -0.124, -15.105], [-8.226, -1.674, -14.818], [-2.945, 2.251, -14.729], [-9.01, 1.08, -14.279], [-10.843, 2.157, -13.675], [-1.39, 3.884, -12.806], [-4.339, 0.931, -12.496], [-9.881, -1.869, -12.278], [-6.337, 3.721, -12.591], [-4.825, 2.703, -10.87], [-7.993, 2.789, -10.875], [-9.586, -0.044, -10.729], [-11.17, -2.727, -10.611], [-1.594, 2.858, -10.671], [-3.174, 0.032, -10.729], [-6.294, -0.086, -10.862], [-9.577, 1.769, -10.064], [-6.427, 1.767, -10.148], [-3.139, 1.899, -10.039], [-0.067, 1.906, -9.959], [-4.725, -0.977, -10.059], [-1.599, 4.679, -9.957], [-7.961, -0.902, -10.073], [-6.384, 1.819, -8.179], [-9.552, 1.834, -8.109], [-3.195, 1.85, -8.098], [-4.775, -0.941, -8.118], [-7.958, -0.928, -8.126], [-0.008, 1.86, -8.033], [-1.601, 4.621, -8.032], [-7.961, 2.751, -7.483], [-6.371, -0.008, -7.481], [-11.143, 2.766, -7.444], [-9.55, 0.001, -7.45], [-4.802, 2.745, -7.474], [-1.608, 2.776, -7.418], [-3.201, 0.009, -7.441], [-9.556, -0.001, -5.507], [-6.374, 0.0, -5.531], [-7.964, 2.76, -5.53], [-3.197, 0.003, -5.501], [-4.792, 2.758, -5.525], [0.009, -0.002, -5.499], [-1.601, 2.762, -5.485], [0.004, 1.841, -4.861], [-7.965, -0.924, -4.867], [-9.557, 1.84, -4.863], [-4.788, -0.924, -4.865], [-6.379, 1.837, -4.866], [-1.594, 4.608, -4.859], [-3.198, 1.843, -4.857], [0.0, 1.841, -2.917], [-7.971, -0.92, -2.917], [-9.565, 1.841, -2.917], [-4.783, -0.92, -2.917], [-6.377, 1.841, -2.917], [-1.594, 4.602, -2.917], [-3.188, 1.841, -2.917], [-9.565, 0.0, -2.277], [-6.377, 0.0, -2.277], [-7.971, 2.761, -2.277], [-3.188, 0.0, -2.277], [-4.783, 2.761, -2.277], [0.0, 0.0, -2.277], [-1.594, 2.761, -2.277], [-9.565, 0.0, -0.32], [-6.377, 0.0, -0.32], [-7.971, 2.761, -0.32], [-3.188, 0.0, -0.32], [-4.783, 2.761, -0.32], [0.0, 0.0, -0.32], [-1.594, 2.761, -0.32], [0.0, 1.841, 0.32], [-7.971, -0.92, 0.32], [-9.565, 1.841, 0.32], [-4.783, -0.92, 0.32], [-6.377, 1.841, 0.32], [-1.594, 4.602, 0.32], [-3.188, 1.841, 0.32], [0.0, 1.841, 2.277], [-7.971, -0.92, 2.277], [-9.565, 1.841, 2.277], [-4.783, -0.92, 2.277], [-6.377, 1.841, 2.277], [-1.594, 4.602, 2.277], [-3.188, 1.841, 2.277], [-9.565, 0.0, 2.917], [-6.377, 0.0, 2.917], [-7.971, 2.761, 2.917], [-3.188, 0.0, 2.917], [-4.783, 2.761, 2.917], [0.0, 0.0, 2.917], [-1.594, 2.761, 2.917], [-9.566, -0.038, 4.852], [-6.388, 0.012, 4.919], [-7.949, 2.766, 4.9], [-3.195, 0.022, 4.879], [-4.784, 2.787, 4.898], [-0.015, -0.041, 4.78], [-1.576, 2.78, 4.844], [-0.007, 1.8, 5.537], [-7.993, -0.913, 5.588], [-9.583, 1.812, 5.41], [-4.783, -0.887, 5.575], [-6.352, 1.847, 5.598], [-1.596, 4.614, 5.484], [-3.16, 1.881, 5.492], [-8.102, 2.683, 8.041], [-3.038, 1.976, 7.42], [-9.699, 1.907, 7.309], [-8.036, -0.908, 7.599], [-11.116, -2.286, 7.589], [-4.73, -0.818, 7.548], [-1.52, 4.744, 7.491], [-1.457, 2.925, 8.105], [-3.117, 0.164, 8.153], [-4.628, 2.864, 8.216], [-6.318, 1.87, 7.643], [-6.39, -0.058, 8.347], [-9.438, 0.277, 8.406], [0.09, 2.029, 8.958], [-2.89, 0.631, 10.019], [-8.503, 1.487, 9.67], [-6.275, -0.653, 10.224], [-6.788, 2.571, 10.698], [-0.899, 1.192, 10.784], [-3.631, 2.404, 10.567], [-7.464, -0.344, 11.75], [-4.356, -0.379, 11.348], [-8.653, 3.473, 11.769], [-9.72, 1.537, 11.495], [-1.624, 3.869, 11.702], [-0.603, 2.468, 13.635], [-9.113, -1.526, 13.832], [-3.598, 2.556, 13.736], [-6.157, 3.909, 13.75], [-1.428, 5.273, 14.341], [-6.992, 1.153, 14.47], [-9.966, 1.232, 14.696], [-4.361, -0.137, 14.65], [-1.514, -0.176, 17.246], [-8.93, -0.142, 16.602], [-3.383, 3.898, 16.474], [-6.309, 4.009, 16.804], [-0.736, 2.639, 16.729], [-9.683, 2.646, 17.356], [-4.206, 1.2, 17.352], [-7.103, 1.285, 17.66], [-1.794, 6.83, 19.141], [-6.061, -0.201, 19.534], [-0.47, 4.45, 19.57], [-3.309, 3.932, 19.677], [-9.13, -0.073, 19.616]]}}], "notes_on_the_results": {"notes": ["in 1 of its 3 cells the two crystals have mixed, so the interface isn't abrupt: the barrier there is that of the mixed layer found, and not of the contact's own crystal and face, and the interface energy includes the heat of that reaction, as far as this thin cell and short search let it go", "the search could add or remove atoms at the chemical potentials given, as if from a reservoir, and the interface energy includes what that gained; had the two crystals been their only source, with pure elements left over, the same cells would give 1.33 J/m², or less if those elements reacted in turn"]}, "run_times": ["structure search with the learned potential PET-MAD, 3 runs (109 to 178 atoms): 654 to 697 s each on 16 vCPUs (AMD EPYC).", "r²SCAN relaxation in our DFT code, 3 runs (109 to 178 atoms): 354 to 743 s each on 16 vCPUs (AMD EPYC, Intel Xeon).", "r²SCAN single point in our DFT code (109 atoms): 356 s on 16 vCPUs (AMD EPYC).", "r²SCAN single point in our DFT code, 2 runs (158 to 178 atoms): 186 to 454 s each on 16 vCPUs (Intel Xeon)."]}